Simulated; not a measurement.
{"formula": "SrAu2Si2", "space_group": "I4/mmm", "property": "phonon-limited electrical resistivity", "method": {"name": "Harmonic phonons and their coupling to the electrons by linear response in r²SCAN, without spin–orbit coupling, and then the Boltzmann equation, whose result our own script scales to the converged plasma energy", "program": "dft", "known_error": "In our tests it gave 0.35 to 1.6 times the measured resistivities of 37 compounds, and typically 0.85 times."}, "notes": ["The mesh of phonons stands for a supercell 13 Å wide. The electrons' smearing of 0.4 eV, with which the phonons were calculated, can hide a weak charge-density wave. For the sums over the Fermi surface, the phonons and their coupling were interpolated onto a much denser mesh.", "The resistivity that is given without an axis is the inverse of the conductivity's mean over directions, the mean free path is a mean too, and the plasma energy a root mean square.", "Spin–orbit coupling is left out, which may matter with Au.", "In our tests on 20 superconductors, λ in r²SCAN was typically 1.5 times the value inferred from experiment."], "caution": "Some of these results are doubtful; see the notes after them.", "values": {"resistivity_300K_microohm_cm": 17, "resistivity_by_axis_300K_microohm_cm": {"a": 20, "c": 12}, "resistivity_rise_300K_percent_per_K": 0.36, "resistivity_77K_microohm_cm": 3.0, "resistivity_of_8nm_wire_along_best_of_three_axes_300K_microohm_cm": 27, "current_weighted_mean_free_path_300K_nm": 9.0, "drude_lifetime_300K_fs": 9.1, "electronic_thermal_conductivity_by_wiedemann_franz_300K_W_per_m_K": 44, "plasma_energy_eV": 5.7, "plasma_energy_by_axis_eV": {"a": 5.4, "c": 6.2}, "root_mean_square_fermi_speed_1e6_m_per_s": 0.91, "states_of_both_spins_at_fermi_level_per_eV_per_atom": 0.3, "electron_phonon_coupling_lambda": 0.48, "transport_electron_phonon_coupling": 0.48, "phonon_energy_below_which_half_of_the_transport_coupling_lies_meV": 7.8, "phonon_energy_below_which_half_of_the_resistivity_at_77K_lies_meV": 6.9}, "structure": {"cell": {"a": 4.429, "c": 10.126}, "sites": [["Sr", "2a", 0, 0, 0], ["Au", "4d", 0, 0.5, 0.25], ["Si", "4e", 0, 0, 0.3829]], "relaxed_in": "r²SCAN", "starting_structure": "a calculated one from the Materials Project"}, "ground_state": {"method": "r²SCAN", "program": "dft", "energy_above_hull_meV_per_atom": 7, "magnetic_order": "none"}, "notes_on_the_results": {"notes": ["In μΩ cm, the resistivity is 1207 times the transport coupling, λ_tr, over the square of the plasma energy in eV, times 0.96 for how fully 300 K excites the phonons, and times 0.96 for the rest: the current favours the states that scatter least, and the bands change within kT of the Fermi level. The rise with temperature and the value at 77 K are by Ziman's formula, which at 77 K lay 10 to 80% above the full Boltzmann equation in our tests.", "The wire is a square one along c, the best of three directions at right angles, whose walls scatter every electron diffusely. Wires in other directions may differ: in our two tests on cubic metals, they gave up to 7% more in NiAl, and about twice as much in ReO₃.", "The mean free path isn't scaled to the converged plasma energy, and its convergence with the mesh for the Fermi surface wasn't checked. With an eighth of the points on the mesh for the Fermi surface, the resistivity comes out 1% lower, and the wire's differs by 2%. The full mesh's density of states is within 3% of the converged one. The phonons' own mesh wasn't refined. At q = (0.5, 0, 0.5) in the reciprocal axes of the cell that is given, where a distortion would double the primitive cell, the phonons are merely interpolated, so an instability there could be missed.", "The remaining notes are on the crystal's structure and ground state.", "Learned potentials relaxed some other structures of this formula and put them higher, and DFT didn't calculate them, so one may still be lower."]}, "run_times": {"this_property": ["r²SCAN single point, 2 runs (5 atoms): 7 s (5×5×5 k-mesh) and 12 s (864 k-points) on 4 vCPUs (AMD EPYC).", "r²SCAN relaxation (5 atoms, 400 k-points, 4 steps): 10 s on 4 vCPUs (AMD EPYC).", "r²SCAN DFPT electron–phonon coupling with its ground state, Boltzmann resistivity and Eliashberg equations (5 atoms, 432 k-points, 16-point q-mesh, 8,192-point fine k- and q-mesh): 36 min on 16 vCPUs (AMD EPYC).", "Together these used 9.5 vCPU-hours."]}}